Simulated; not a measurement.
{"formula": "BaLaMnO4", "space_group": "Pnma", "property": "band gap", "method": {"name": "HSE06, without phonons or spin–orbit coupling", "program": "dft", "known_error": "In our tests on 44 magnetic insulators of 3d metals, HSE06 missed the measured gap, mostly an edge of absorption, by 0.7 eV on average, and was usually too wide."}, "notes": ["HSE06's band edges were sought on its k-mesh, at points where the ground state's bands lie at or near their edges, and where its own levels pointed to a narrower gap. So a place that symmetry doesn't fix is usually taken from those bands, and is only rough.", "Excitations within a partly filled d shell can absorb light far below this gap.", "Coordinates of k are in the reciprocal axes of the conventional cell.", "The remaining notes are on the crystal's structure and ground state.", "r²SCAN+U can choose the wrong magnetic order, or give one to a crystal that really has none."], "caution": "The crystal's structure or ground state is in some doubt; see the notes after the results.", "values": {"band_gap_eV": 3.4, "gap_type": "indirect, but nearly direct", "valence_top_at": "Γ", "conduction_bottom_at": "near k = (0.08, 0.2, 0)", "least_direct_gap_eV": 3.43, "least_direct_gap_at": "Γ", "sizes_of_the_largest_moments_within_atomic_spheres_μB": {"Mn": 3.16, "O": 0.11}}, "structure": {"cell": {"a": 6.965, "b": 5.745, "c": 10.289}, "sites": [["Ba", "4c", 0.1559, 0.25, 0.4249], ["La", "4c", 0.0087, 0.25, 0.7911], ["Mn", "4c", 0.1683, 0.25, 0.0778], ["O", "4a", 0, 0, 0], ["O", "4c", 0.3453, 0.25, 0.9183], ["O", "8d", 0.2214, 0.5198, 0.6827]], "relaxed_in": "r²SCAN+U (U = 1.7 eV on Mn)", "starting_structure": "a guess, made by putting other elements into another crystal's structure, and relaxing or resizing it with learned potentials"}, "ground_state": {"method": "r²SCAN+U", "program": "dft", "energy_above_hull_meV_per_atom": 0, "band_gap_eV": 2.01, "magnetic_order": "antiferromagnetic"}, "notes_on_the_results": {"notes": ["At their nearest, the two edges' k-points lie 0.23 Å⁻¹ apart.", "The remaining notes are on the crystal's structure and ground state.", "In rougher runs, whose k-points may differ, another magnetic order lies only 1.7 meV per Mn above the one that is given, and has a gap in r²SCAN+U that is about 0.4 eV narrower."]}, "run_times": {"this_property": ["HSE06 single point with band energies (28 atoms, 18 k-points, bands at 8 k-points, spin-polarised): 71 s on 16 vCPUs (AMD EPYC)."]}}